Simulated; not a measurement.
{"material": "amorphous SiO₂/largely crystalline HfO₂ with an oxide layer of V", "family": "dipole layers between amorphous silica and largely crystalline hafnia", "design": {"dopant": "V", "codopant": null, "share": 50}, "added_cations_1e14_per_cm2": {"V": 7.26}, "method": "Learned potentials made this structure. NEP89 quenched the two films, and PET-MAD relaxed them, and then, with every mass set to 25 u, melted the middle of the stack at 5000 K, held it at 3200 K for 4.5 ps, cooled it to 1400 K in 9 ps and then to 100 K, and relaxed it. r²SCAN at 500 eV (PAW, Γ point, dipole correction) then relaxed it for up to 12 steps, towards 0.12 eV/Å. Atoms tagged 0 stayed where the potentials put them, and those tagged 2 moved as one body. The undoped stacks' and crystalline oxides' values were calculated beforehand in the DFT code, with the same PAW files. A threshold shift is the vacuum step of a blank, which is the same stack with a layer of HfO₂, less this stack's.", "check_against_measurements": "This method missed its check: for six elements, differences between mean shifts were 0.32 V off, where 0.25 was allowed and predicting no change gives 0.44. That supports a large change's direction, and not its size. The other quantities are unchecked. No measured shift was compared for V.", "limits": "There is no silicon channel, gate metal or fixed charge, and the layer was put at the interface by hand. The potentials have no explicit long-range electrostatics. PET-MAD's energies favour large dipoles more than r²SCAN's do, so it probably exaggerates differences between layers. The slab's free faces can set its gap. The melt's height is fixed by an assumed volume for each oxide, which the added thickness mostly repeats.", "note": "This is one small glass. Its step scatters from glass to glass by 0.6 to 1.2 V, depending on the layer, so only the mean of many is a prediction. A state's shares are as the DFT code divides it among the atoms, and another division would give other shares.", "zero_of_the_shifts": "The blank only adds HfO₂ to HfO₂, which should shift nothing, yet its vacuum step lies 0.26 ± 0.05 V from that of the stack with no layer, for an unknown cause. So the zero of these shifts is unsure by about that much, and those from the blank were mostly more negative than the measured ones.", "threshold_shift_of_all_cells_V": {"mean": -0.254, "standard_error": 0.067, "cells": 125, "mean_from_the_stack_with_no_layer": 0.003}, "r2SCAN": {"vacuum_step_hafnia_less_silica_eV": -2.079, "slab_gap_eV": 2.142, "highest_filled_state_shares": {"Si": 0.03, "O": 0.95, "Hf": 0.0, "V": 0.02}, "lowest_empty_state_shares": {"Si": 0.0, "O": 0.28, "Hf": 0.01, "V": 0.71}, "threshold_shift_V": 1.117, "largest_force_left_eV_per_angstrom": 0.645, "dopants": {"V": {"effective_coordination_number": 3.68, "oxygen_bond_angstrom": 1.705, "share_of_its_oxygens_on_Si": 0.25, "share_of_its_oxygens_on_Hf": 0.36}}, "Si_O_Si_bridges": 44, "oxygens_on_one_Si": 8, "O_O_bonds": 0}, "structure_from_the_learned_potentials": {"cell_angstrom": [10.5, 10.5, 30.0], "elements": "Si O Si O O Si Si O Si O O O O Si O Si O O O O Si O Si O O Si Si Si O O O O Si O O Si O O O Si O O O Si O Si O O O O O O O Si Si O O O O O O O Si Si Si O Si O O Si O O Hf Hf Hf Hf Hf O O O Hf Hf O Hf Hf O O O O O O Hf O O O O O O Hf Hf O Hf O O O O O O Hf O O O Hf O Hf O Hf Hf O O O O O Hf O Hf O O O O O Hf Hf O Hf Hf O O O O O O O O O O O V O O V O O V O V O O O O O O O O V V V O O O O V", "tags": "1111001010010000000001011110000101010010101000101011001100011111111100112221222221112211211212121111121211121212221211212212121212211221211121221111111111111111111111111111", "positions_angstrom": [[7.91, 5.171, 8.861], [5.091, 1.168, 12.393], [1.207, 1.218, 11.473], [0.992, 10.271, 12.259], [0.617, 8.298, 5.766], [5.634, 7.336, 8.447], [7.792, 4.466, 11.916], [6.863, 6.361, 8.896], [10.067, 9.529, 11.9], [8.092, 10.269, 7.842], [0.619, 5.64, 5.902], [4.846, 7.892, 9.77], [3.835, 1.949, 5.276], [0.667, 4.243, 6.732], [4.625, 6.351, 7.621], [8.202, 0.136, 6.248], [4.425, 3.103, 7.517], [7.179, 9.641, 5.436], [0.771, 4.534, 8.33], [8.822, 2.155, 8.477], [4.677, 1.736, 8.356], [7.886, 4.424, 10.288], [8.435, 2.931, 7.11], [2.444, 8.98, 9.537], [6.368, 5.097, 12.413], [1.865, 6.165, 11.877], [4.082, 1.935, 11.367], [1.352, 7.004, 6.362], [7.817, 1.752, 6.125], [5.42, 7.312, 5.274], [9.778, 3.491, 6.41], [10.285, 9.272, 10.277], [3.579, 0.453, 5.919], [8.02, 2.876, 12.302], [2.006, 3.444, 6.299], [3.544, 8.461, 10.582], [9.753, 10.49, 5.768], [1.272, 7.04, 7.996], [2.813, 7.424, 11.562], [5.799, 8.831, 5.841], [3.893, 9.643, 11.63], [2.869, 7.014, 5.814], [2.558, 1.946, 11.957], [7.788, 0.97, 8.891], [6.238, 1.427, 8.68], [0.658, 9.84, 6.264], [8.91, 5.476, 12.537], [2.009, 0.063, 5.709], [9.331, 5.994, 8.754], [0.725, 9.852, 7.873], [7.997, 0.889, 10.46], [8.989, 0.125, 12.484], [3.978, 0.544, 7.497], [3.627, 3.347, 6.122], [9.725, 6.688, 13.242], [1.371, 0.838, 9.899], [5.976, 8.555, 7.434], [4.214, 4.76, 5.523], [7.401, 4.099, 7.633], [0.808, 6.33, 13.105], [9.603, 8.127, 12.506], [3.996, 1.571, 9.805], [8.138, 7.629, 15.799], [0.455, 5.969, 8.971], [8.799, 1.571, 11.707], [4.707, 3.43, 11.273], [1.079, 9.833, 9.414], [7.614, 9.098, 15.307], [4.566, 9.791, 5.358], [4.319, 6.324, 6.018], [10.329, 2.095, 11.467], [0.97, 5.965, 10.502], [6.92, 4.389, 23.194], [9.507, 2.636, 24.292], [4.257, 9.638, 24.285], [2.61, 4.482, 19.482], [9.51, 9.635, 24.29], [8.36, 0.889, 24.718], [5.511, 6.137, 22.709], [2.789, 6.138, 22.905], [1.673, 4.389, 23.196], [5.294, 6.192, 20.567], [6.652, 4.502, 20.942], [0.003, 2.538, 20.59], [9.506, 6.134, 24.292], [5.551, 4.392, 24.669], [6.591, 9.611, 19.163], [1.449, 4.262, 21.116], [0.301, 7.891, 24.658], [6.756, 6.728, 15.9], [3.75, 6.163, 19.044], [1.674, 7.889, 23.188], [1.161, 4.565, 16.658], [8.359, 4.389, 24.72], [1.752, 8.962, 16.585], [0.3, 4.384, 24.666], [6.581, 2.683, 19.088], [4.647, 5.373, 16.636], [2.58, 7.749, 19.538], [2.837, 0.95, 19.055], [8.596, 6.141, 19.575], [6.922, 7.884, 23.19], [6.633, 7.822, 21.014], [2.786, 2.641, 22.908], [1.442, 0.874, 20.714], [4.097, 7.83, 20.942], [4.641, 3.663, 13.941], [0.262, 2.631, 22.71], [5.222, 2.698, 20.573], [8.041, 6.135, 22.898], [9.154, 4.656, 17.619], [5.508, 2.647, 22.709], [6.924, 0.889, 23.19], [2.786, 9.639, 22.897], [10.486, 9.681, 20.6], [5.55, 0.89, 24.657], [7.76, 0.917, 19.275], [5.188, 9.603, 20.613], [8.36, 7.882, 24.718], [7.294, 0.743, 17.192], [8.036, 2.64, 22.904], [3.11, 7.892, 24.715], [9.321, 0.823, 20.855], [4.257, 2.64, 24.295], [1.364, 7.914, 21.141], [1.671, 0.888, 23.191], [3.541, 9.531, 19.22], [3.11, 0.887, 24.716], [2.976, 5.104, 12.368], [0.259, 9.64, 22.704], [5.551, 7.889, 24.661], [7.929, 8.002, 19.184], [8.028, 4.208, 19.335], [3.11, 4.392, 24.726], [4.259, 6.139, 24.294], [10.304, 6.172, 20.67], [5.509, 9.634, 22.702], [1.209, 6.082, 19.256], [4.169, 0.926, 20.655], [9.424, 4.254, 20.832], [0.266, 6.134, 22.711], [3.704, 2.76, 19.016], [0.3, 0.884, 24.664], [8.033, 9.636, 22.908], [0.981, 0.678, 17.932], [4.131, 4.448, 20.86], [9.174, 6.932, 14.759], [9.859, 1.241, 15.154], [1.09, 3.114, 18.873], [3.47, 9.607, 14.48], [3.328, 9.478, 16.189], [0.428, 1.66, 14.07], [0.913, 8.824, 18.905], [0.06, 3.717, 17.424], [9.246, 9.896, 18.742], [5.415, 6.686, 17.024], [9.324, 8.082, 20.731], [5.581, 0.439, 15.006], [10.028, 2.372, 16.421], [3.451, 0.433, 17.034], [5.937, 9.088, 13.106], [9.111, 2.485, 19.044], [6.263, 6.588, 18.662], [4.427, 8.181, 16.779], [0.233, 9.785, 17.515], [4.724, 10.078, 13.142], [7.099, 0.257, 15.589], [8.175, 1.336, 14.657], [6.633, 0.922, 21.029], [8.691, 7.784, 17.302], [10.072, 10.111, 15.917], [4.667, 4.512, 12.625]]}, "structure_after_r2SCAN": {"cell_angstrom": [10.5, 10.5, 30.0], "elements": "Si O Si O O Si Si O Si O O O O Si O Si O O O O Si O Si O O Si Si Si O O O O Si O O Si O O O Si O O O Si O Si O O O O O O O Si Si O O O O O O O Si Si Si O Si O O Si O O Hf Hf Hf Hf Hf O O O Hf Hf O Hf Hf O O O O O O Hf O O O O O O Hf Hf O Hf O O O O O O Hf O O O Hf O Hf O Hf Hf O O O O O Hf O Hf O O O O O Hf Hf O Hf Hf O O O O O O O O O O O V O O V O O V O V O O O O O O O O V V V O O O O V", "tags": "1111001010010000000001011110000101010010101000101011001100011111111100112221222221112211211212121111121211121212221211212212121212211221211121221111111111111111111111111111", "positions_angstrom": [[7.909, 5.173, 8.854], [5.153, 1.207, 12.373], [1.243, 1.232, 11.5], [1.07, 10.24, 12.212], [0.617, 8.298, 5.766], [5.634, 7.336, 8.447], [7.836, 4.437, 11.91], [6.863, 6.361, 8.896], [10.141, 9.492, 11.87], [8.092, 10.269, 7.842], [0.619, 5.64, 5.902], [4.832, 7.828, 9.778], [3.835, 1.949, 5.276], [0.667, 4.243, 6.732], [4.625, 6.351, 7.621], [8.202, 0.136, 6.248], [4.425, 3.103, 7.517], [7.179, 9.641, 5.436], [0.771, 4.534, 8.33], [8.822, 2.155, 8.477], [4.677, 1.736, 8.356], [7.9, 4.429, 10.287], [8.435, 2.931, 7.11], [2.554, 9.154, 9.549], [6.427, 5.069, 12.446], [1.882, 6.198, 11.812], [4.133, 1.961, 11.342], [1.352, 7.004, 6.362], [7.817, 1.752, 6.125], [5.42, 7.312, 5.274], [9.778, 3.491, 6.41], [10.358, 9.245, 10.252], [3.579, 0.453, 5.919], [8.027, 2.846, 12.287], [2.006, 3.444, 6.299], [3.57, 8.469, 10.575], [9.753, 10.49, 5.768], [1.272, 7.04, 7.996], [2.647, 7.576, 11.54], [5.799, 8.831, 5.841], [4.188, 9.475, 11.696], [2.869, 7.014, 5.814], [2.621, 1.965, 11.909], [7.788, 0.97, 8.891], [6.238, 1.427, 8.68], [0.658, 9.84, 6.264], [8.964, 5.433, 12.536], [2.009, 0.063, 5.709], [9.327, 5.998, 8.74], [0.725, 9.852, 7.873], [8.034, 0.885, 10.459], [9.062, 0.083, 12.454], [3.978, 0.544, 7.497], [3.627, 3.347, 6.122], [9.816, 6.636, 13.209], [1.324, 0.901, 9.904], [5.976, 8.555, 7.434], [4.214, 4.76, 5.523], [7.401, 4.099, 7.633], [0.884, 6.227, 13.088], [9.713, 8.071, 12.467], [4.02, 1.525, 9.809], [8.614, 7.825, 15.836], [0.447, 5.971, 8.955], [8.841, 1.542, 11.72], [4.775, 3.443, 11.225], [1.118, 9.887, 9.404], [8.351, 9.322, 15.252], [4.566, 9.791, 5.358], [4.319, 6.324, 6.018], [10.366, 2.11, 11.567], [0.962, 5.945, 10.483], [7.987, 4.522, 23.214], [10.574, 2.769, 24.313], [5.324, 9.771, 24.306], [3.63, 4.592, 19.454], [10.576, 9.768, 24.31], [9.428, 1.022, 24.738], [6.578, 6.27, 22.73], [3.856, 6.271, 22.925], [2.74, 4.522, 23.217], [6.355, 6.262, 20.637], [7.696, 4.621, 21.013], [1.01, 2.72, 20.555], [10.574, 6.268, 24.312], [6.618, 4.524, 24.689], [7.732, 9.723, 19.202], [2.482, 4.442, 21.105], [1.368, 8.024, 24.679], [7.106, 7.21, 16.16], [4.858, 6.256, 19.051], [2.741, 8.022, 23.209], [2.004, 5.205, 16.631], [9.426, 4.522, 24.741], [2.299, 9.175, 16.446], [1.367, 4.517, 24.687], [7.538, 2.816, 19.138], [5.586, 5.164, 16.862], [3.709, 7.942, 19.521], [3.837, 0.844, 19.165], [9.734, 6.262, 19.593], [7.99, 8.017, 23.211], [7.712, 7.928, 21.031], [3.853, 2.774, 22.929], [2.495, 1.086, 20.793], [5.159, 7.916, 20.968], [4.554, 3.7, 13.888], [1.329, 2.764, 22.731], [6.182, 2.768, 20.611], [9.108, 6.268, 22.919], [9.975, 4.868, 17.577], [6.575, 2.78, 22.73], [7.991, 1.022, 23.211], [3.853, 9.772, 22.918], [11.582, 9.847, 20.628], [6.617, 1.023, 24.678], [8.761, 1.077, 19.253], [6.345, 9.708, 20.658], [9.427, 8.014, 24.738], [8.186, 0.913, 17.23], [9.103, 2.773, 22.924], [4.177, 8.025, 24.736], [10.386, 0.97, 20.817], [5.324, 2.773, 24.315], [2.455, 8.071, 21.135], [2.738, 1.021, 23.211], [4.883, 9.625, 19.25], [4.177, 1.02, 24.737], [3.117, 5.235, 12.191], [1.326, 9.773, 22.725], [6.618, 8.022, 24.682], [8.977, 8.065, 19.198], [9.012, 4.37, 19.358], [4.177, 4.525, 24.746], [5.326, 6.272, 24.315], [11.422, 6.299, 20.687], [6.576, 9.767, 22.722], [2.323, 6.326, 19.258], [5.196, 0.992, 20.75], [10.435, 4.384, 20.87], [1.333, 6.267, 22.732], [4.544, 2.764, 19.092], [1.367, 1.017, 24.685], [9.1, 9.769, 22.929], [1.948, 1.134, 17.88], [5.152, 4.541, 20.852], [9.355, 6.886, 14.747], [10.647, 1.623, 15.14], [1.933, 3.566, 18.799], [4.433, 9.381, 14.586], [4.011, 9.322, 16.251], [1.132, 1.632, 13.909], [2.362, 9.498, 19.016], [1.011, 4.176, 17.325], [10.369, 9.982, 18.733], [6.008, 6.58, 17.378], [10.454, 8.22, 20.676], [6.422, 0.719, 15.077], [11.131, 2.919, 16.151], [4.341, 0.223, 17.057], [6.559, 9.365, 12.815], [10.074, 2.646, 19.03], [7.31, 6.494, 18.756], [4.633, 7.92, 17.2], [1.214, 10.218, 17.509], [5.162, 10.048, 13.002], [7.923, 0.51, 15.587], [8.975, 1.653, 14.65], [7.677, 1.038, 21.042], [9.374, 7.904, 17.246], [10.756, 10.629, 16.126], [4.717, 4.536, 12.571]]}, "run_times": ["melt and quench of 2 cells with the learned potential PET-MAD, 64 runs (172 atoms): 2,081 to 5,936 s each on 4 vCPUs (AMD EPYC, Intel Xeon).", "r²SCAN relaxation, 128 runs (172 atoms): 104 to 733 s each on 16 vCPUs (AMD EPYC, Intel Xeon).", "HSE06 single point, 4 runs (172 atoms): 557 to 805 s each on 16 vCPUs (AMD EPYC)."]}